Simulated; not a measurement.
{"formula": "LuMnO3", "space_group": "P6_3cm", "property": "a calculation that gave no result", "of": {"calculation": "magnetocrystalline anisotropy", "settings": {"functional": "r2SCAN", "self-consistent": false}}, "method": {"name": "magnetocrystalline anisotropy, for the crystal as relaxed in r²SCAN+U (U = 1.7 eV on Mn)", "program": "dft"}, "notes": ["The remaining notes are on the crystal's structure and ground state.", "In our tests on oxides, the gap in r²SCAN with a U missed measured ones by 0.5 eV on average, and was about as often too wide as too narrow.", "r²SCAN+U can choose the wrong magnetic order, or give one to a crystal that really has none."], "caution": "The crystal's structure or ground state is in some doubt; see the notes after the results.", "structure": {"cell": {"a": 6.03, "c": 11.391}, "sites": [["Lu", "2a", 0, 0, 0], ["Lu", "4b", "1/3", "2/3", 0.0462], ["Mn", "6c", 0.3335, 0, 0.2762], ["O", "2a", 0, 0, 0.3022], ["O", "4b", "1/3", "2/3", 0.2541], ["O", "6c", 0.304, 0, 0.1117], ["O", "6c", 0.3624, 0, 0.4403]], "relaxed_in": "r²SCAN+U (U = 1.7 eV on Mn)", "starting_structure": "a measured one from the Crystallography Open Database"}, "ground_state": {"method": "r²SCAN+U", "program": "dft", "energy_above_hull_meV_per_atom": 0, "magnetic_order": "ferrimagnetic", "kind_of_order_is_decided_in_this_method": false}, "notes_on_the_results": {"notes": ["The anisotropy is not settled, since the spins' response to spin–orbit coupling comes out unstable. An unstable response may be the method's fault, or the calculated collinear order may be no minimum.", "The remaining notes are on the crystal's structure and ground state.", "The magnetic order is undecided, since the lowest states are too close to rank with confidence.", "The gap depends on the order: in r²SCAN+U and on the same k-points, another state, with opposed spins and no net moment, has a gap that is 0.07 eV wider."]}, "run_times": {"this_calculation": ["r²SCAN single point with force-theorem magnetic anisotropy, stopped by an error, 3 runs (30 atoms, 32 k-points, spin-polarised): 2.3 to 3.6 min each on 16 vCPUs (Intel Xeon), summing to 8.9 min."]}}